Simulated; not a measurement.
{"formula": "Co2PdRhO6", "space_group": "R3", "property": "relaxed structure and formation energy", "method": {"name": "r²SCAN+U (U = 2.3 eV on Co)", "program": "dft", "known_error": "On oxides and halides with a U in our tests, it missed measured formation enthalpies by 0.03 eV per atom and volumes by 1% on average. Its competing phases and elements may have used any of our builds. Put on one zero, their energies agreed within 0.13 meV per atom in nine of ten, but about one magnetic run in fifty ended in another state."}, "notes": ["A learned potential took the relaxation's first steps, and DFT finished it. No distortion of lower symmetry was looked for, except any that an order of spins or orbitals brings, so the crystal may be unstable against one.", "The hull is built from a list of measured and predicted phases of these elements, in the same method. Most of those were relaxed by a learned potential and then loosely by DFT, which in a few left the potential's cell as it was.", "The energies of the metals with a U, and of O₂, F₂ and Cl₂, each have a shift that is fitted to measured formation enthalpies.", "A label such as Co1 counts that element's sites, in the structure's order.", "Our list of phases has no other structure of this formula, so none was compared.", "In our tests on oxides, the gap in r²SCAN with a U missed measured ones by 0.5 eV on average, and was about as often too wide as too narrow.", "r²SCAN+U can choose the wrong magnetic order, or give one to a crystal that really has none."], "caution": "Some of these results are doubtful; see the notes after them.", "structure": {"cell": {"a": 5.053, "c": 13.584}, "sites": [["Co", "3a", 0, 0, 0], ["Co", "3a", 0, 0, 0.4866], ["Pd", "3a", 0, 0, 0.1952], ["Rh", "3a", 0, 0, 0.6893], ["O", "9b", 0.0001, 0.706, 0.0893], ["O", "9b", 0.0128, 0.3653, 0.2632]], "relaxed_in": "r²SCAN+U (U = 2.3 eV on Co)", "before_relaxation": {"source": "a calculated one from the Alexandria database", "space_group": "R3", "cell": {"a": 5.102, "c": 13.778}, "sites": [["Co", "3a", 0, 0, 0], ["Co", "3a", 0, 0, 0.4875], ["Pd", "3a", 0, 0, 0.1956], ["Rh", "3a", 0, 0, 0.6893], ["O", "9b", 0.0031, 0.7056, 0.0883], ["O", "9b", 0.0121, 0.3694, 0.2628]]}}, "values": {"formation_energy_eV_per_atom": -0.995, "energy_above_hull_meV_per_atom": 76, "band_gap_eV": 0.84, "gap_is_direct": false, "least_direct_gap_eV": 1.02, "density_g_per_cm3": 7.02, "volume_Å3_per_atom": 10.01, "magnetic_order": "ferromagnetic", "kind_of_order_is_decided_in_this_method": true, "net_moment_μB_per_formula_unit": 3.0, "dimensions_of_bonding": 3, "is_polar": true, "nearest_neighbours_Å": {"Co–O": 1.92, "Rh–O": 2.01, "Pd–O": 2.04}, "neighbours": {"Co1": "6 O (3 at 1.92 and 3 at 1.93 Å) [CoO₆ octahedron, angles 84 to 98°]", "Co2": "6 O (3 at 1.99 and 3 at 2.17 Å) [CoO₆ octahedron, angles 78 to 102°]", "Pd": "6 O (3 at 2.04 and 3 at 2.07 Å) [PdO₆ octahedron, angles 77 to 101°]", "Rh": "6 O (3 at 2.01 and 3 at 2.02 Å) [RhO₆ octahedron, angles 81 to 101°]", "O1": "2 Co at 1.92 and 1.99 Å, 1 Rh at 2.01 Å and 1 Pd at 2.07 Å", "O2": "2 Co at 1.93 and 2.17 Å, 1 Rh at 2.02 Å and 1 Pd at 2.04 Å"}, "shortest_distances_of_other_pairs_Å": {"Co–Pd": 2.65, "Co–Rh": 2.75, "Co–Co": 3.58, "Pd–Rh": 3.64}, "lowest_mixture_of_other_formulas": [{"formula": "Co3O4", "space_group": "Fd-3m", "share_of_atoms": 0.467, "formation_energy_eV_per_atom": -1.309, "structure_is_from": "the Materials Project"}, {"formula": "RhO2", "space_group": "P4_2/mnm", "share_of_atoms": 0.3, "formation_energy_eV_per_atom": -1.055, "structure_is_from": "the Materials Project"}, {"formula": "Pd2O3", "space_group": "Cmmm", "share_of_atoms": 0.167, "formation_energy_eV_per_atom": -0.599, "structure_is_from": "OQMD"}, {"formula": "PdO", "space_group": "P4_2/mmc", "share_of_atoms": 0.067, "formation_energy_eV_per_atom": -0.66, "structure_is_from": "the Materials Project"}], "energy_above_that_mixture_meV_per_atom": 76}, "notes_on_the_results": {"notes": ["Through its 6 O, Co1 shares a face with 1 Pd, edges with 3 Rh, and corners with 6 Co (Co–O–Co 133 to 137°) and 3 Pd. Through its 6 O, Co2 shares a face with 1 Rh, edges with 3 Pd, and corners with 6 Co (Co–O–Co 133 to 137°) and 3 Rh. Through its 6 O, Pd shares a face with 1 Co, edges with 3 Co, and corners with 3 Co and 6 Rh. Through its 6 O, Rh shares a face with 1 Co, edges with 3 Co, and corners with 3 Co and 6 Pd.", "The formation energy is relative to Co's fitted energy, fcc Pd (ferromagnetic in r²SCAN, unlike the real metal; the moments lower that metal by about 10 meV per Pd atom), fcc Rh and O₂'s fitted energy.", "Occupations of the d shells' natural orbitals, out of 1 for each spin, with U = 2.3 eV on Co: Co1, majority 1.00, 0.98 × 2, 0.36 × 2 and minority 1.00, 0.98 × 2, 0.31 × 2; Co2, majority 1.00, 0.99 × 2, 0.98 × 2 and minority 0.98 × 2, 0.13 × 2, 0.05.", "The electrons with a U may settle in several states, and this is the lowest that a search found in this cell.", "The band gap runs from the top of the valence bands at a point near k = (0.21, −0.12, 1.06) in the majority spin to the bottom of the conduction bands at a point near k = (0.2, 0.38, 0.85) in the other. The least direct gap within one spin lies at a point near k = (0.55, −0.37, 0.53). Here k is in the reciprocal axes of the conventional cell."]}, "run_times": {"relaxation_and_ground_state": ["The learned potential PET-OMat, first guess at the structure, which DFT may not use (10 atoms): 7 s on 4 vCPUs (AMD EPYC).", "r²SCAN+U single point, 22 runs: from 9 s (10 atoms, 5×5×5 k-mesh, light settings) to 60 s (10 atoms, 98 k-points, spin-polarised) on 4 vCPUs, summing to 11 min.", "r²SCAN+U single point, 11 runs: from 12 s (20 atoms, 98 k-points, spin-polarised, light settings) to 6.1 min (40 atoms, 128 k-points, spin-polarised) on 16 vCPUs (Intel Xeon), summing to 15 min.", "r²SCAN+U search for the lowest filling of the orbitals, 3 runs (10 atoms, spin-polarised, light settings): from 17 s (3×3×3 k-mesh) to 4.7 min (25 k-points) on 4 vCPUs (Intel Xeon), summing to 8.1 min.", "r²SCAN+U relaxation, 4 runs: from 12 s (10 atoms, 432 k-points, 2 steps) to 3.7 min (20 atoms, 256 k-points, spin-polarised, 6 steps) on 16 vCPUs (Intel Xeon), summing to 4.5 min.", "r²SCAN+U single point with band energies, 3 runs (10 atoms, 8×8×8 k-mesh, spin-polarised): from 21 s (bands at 60 k-points) to 54 s (bands at 249 k-points) on 16 vCPUs (Intel Xeon), summing to 1.8 min.", "Together these used 6.8 vCPU-hours."]}}